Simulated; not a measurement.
{"formula": "AlSiP", "space_group": "P3m1", "property": "point defect", "of": {"defect": "C on P's site", "site": ["P", "1c", "2/3", "1/3", 0.4181]}, "method": {"name": "r²SCAN supercell at one k-point, searched from several starting structures in PBEsol, corrected for its size, and set against HSE06's band edges", "program": "VASP 6.6.1, with our DFT code for the band edges and the permittivity, and pydefect 0.10.1 for the correction", "known_error": "Twenty-four acceptors' levels were 0.26 eV from measured ones on average, and mostly too deep; formation energies were 0.5 eV off for Schottky and Frenkel pairs, nearly all in halides, and a like calculation of neutral oxygen vacancies was 0.8 eV off."}, "notes": ["Charges from +1 to −1 were calculated, in a supercell of 54 atoms whose images lie 11.6 Å apart. There, at one mean-value k-point, away from Γ, VASP relaxed eleven defect structures with PBEsol, and then, with r²SCAN, the best at each charge that the defect held. A relaxation stops, often at its first step in the second functional, once it is predicted to gain under 4 meV more in the first or 8 meV in the second, and that gain is counted. One that runs out of steps may have up to 50 meV left. The size correction (after Kumagai and Oba) uses a static permittivity of 10.3 to 10.5 by axis. Of two sites it is on the one that is lowest at a charge of −1, by 0.32 eV in PBEsol. Its other charges were started only there, and on another site its levels may differ.", "Only the nearest neighbours are listed, so longer bonds may be left out.", "The remaining notes are on the crystal's structure and ground state.", "The gap in r²SCAN is typically 20 to 30% too narrow, by our tests."], "caution": "Some of these results are doubtful; see the notes after them.", "structure": {"cell": {"a": 3.865, "c": 9.527}, "sites": [["Al", "1a", 0, 0, 0], ["Al", "1b", "1/3", "2/3", 0.3331], ["Si", "1a", 0, 0, 0.7401], ["Si", "1c", "2/3", "1/3", 0.6586], ["P", "1b", "1/3", "2/3", 0.0863], ["P", "1c", "2/3", "1/3", 0.4181]], "relaxed_in": "r²SCAN", "starting_structure": "a calculated one from the Alexandria database"}, "values": {"host_band_gap_eV": 1.65, "stable_charges": [0, -1], "transition_levels": [{"charges": "0/-1", "above_valence_band_eV": 0.06, "below_conduction_band_eV": 1.59, "kind": "shallow acceptor"}], "formation_energy_with_fermi_level_at_valence_band_top_eV": {"0": 1.84, "-1": 1.9}, "formation_energy_with_fermi_level_in_mid_gap_eV": 1.08, "growth_for_these_energies": {"favours_the_defect": "most", "chemical_potentials_from_elements_at_0_K_eV": {"C": -0.6, "P": -1.49}, "in_equilibrium_with": ["the phases into which the crystal would decompose, in its place", "elemental Al", "elemental Si", "solid AlP from the Materials Project", "solid SiC from the Materials Project"]}}, "ground_state": {"method": "r²SCAN", "program": "our DFT code", "energy_above_hull_meV_per_atom": 58, "magnetic_order": "none"}, "notes_on_the_results": {"notes": ["Aligned by the mean electrostatic potential, HSE06's valence-band top lies 0.30 eV below r²SCAN's, and its conduction-band bottom 0.05 eV above r²SCAN's, whose gap is 1.30 eV with the supercell's settings. Unless it is said below, a deep level stays put while those edges move, so its depth changes by that edge's shift.", "The level (0/−1) is shallow: no deeper state of its hole was found by a search that began in PBEsol, and a hydrogen-like model with a calculated band mass of 0.51 free-electron masses binds it by roughly 0.064 eV.", "At a charge of −1, it has 1 Si at 1.92 Å and 3 Al at 2.03 Å, where P had 1 Si at 2.29 Å and 3 Al at 2.37 Å.", "These energies put the crystal 58 meV per atom above its competing phases of other formulas, so it is taken as level with them, which narrows the chemical potentials' range or fixes them.", "These further numbers aren't settled. A state at a charge of 0 isn't counted, since some of the charge is in a band. If it is counted, then by r²SCAN's own states, at +1, 0 and −1, (0/−1) lies 0.19 eV above the valence-band top. A carrier in a wide orbital is counted from its band edge there, and moves with it from r²SCAN to HSE06. The energy of so spread a hole depends on the cell. At its one k-point, the perfect crystal's highest filled level lies 0.18 eV below the valence-band top.", "With the Fermi level at the valence-band top, the formation energy is 4.00 eV at a charge of +1. By these runs that charge is never stable, and in a larger cell the defect may not keep it.", "No growth is in equilibrium with so unstable a crystal. Its own atoms' chemical potentials are on average 0.06 eV higher than those that are used, and one element's may be many times that, which would shift the formation energies, but not the levels."]}, "run_times": {"this_property": ["Our DFT code, r²SCAN single point (6 atoms, 72 k-points): 5 s on 4 vCPUs (AMD EPYC).", "Our DFT code, HSE06 single point with band energies (6 atoms, 144 k-points, bands at 1 k-point): 23 s on 16 vCPUs (AMD EPYC).", "Our DFT code, r²SCAN single point with band energies (6 atoms, 144 k-points, bands at 4 k-points): 4 s on 4 vCPUs (AMD EPYC).", "Our DFT code, r²SCAN DFPT Γ-point phonons, permittivity and Born charges with their ground state (6 atoms, 144 k-points, 576-point k-mesh for the density and further k-points of its own for the field's response): 17 s on 16 vCPUs (AMD EPYC).", "pydefect, finite-size charge corrections, 10 runs: 2 s each on 4 vCPUs (AMD EPYC), summing to 20 s.", "Its runs, timed or not, include those on the perfect crystal, and any on an element, but not those behind its hull of competing phases."]}}